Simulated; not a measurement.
{"material": "amorphous In₅₈Ge₂₃Mg₁₉ oxide", "nominal_atomic_percent": {"Ge": 9.13, "In": 23.02, "Mg": 7.54, "O": 60.32}, "how_its_cells_were_made": "The learned potential PET-MAD-S 1.6 cooled 6 melts of about 99 atoms (starting temperature 3500 to 3800 K) at 77 to 84 K/ps, with its pressure corrected to DFT's, to 45% of their starting temperature, and then to 300 K in a few ps. VASP, in r²SCAN+rVV10 without spin, then relaxed each glass's atoms and volume at 0 K. Springs kept the hot anions from pairing. So fast a quench leaves more disorder than a real glass has, and the composition may really crystallise or unmix.", "cell": "Number 5 of 6. One cell's values scatter about the glass's.", "atoms_in_the_cell": {"Ge": 9, "In": 22, "Mg": 7, "O": 58}, "structure": {"method": "A learned potential's quench, last relaxed in r²SCAN+rVV10 by our DFT code.", "cubic_cell_side_angstrom": 10.681, "positions_angstrom": {"Ge": [[8.83, 1.19, 1.59], [4.07, 10.22, 8.91], [4.03, 4.78, 5.72], [9.54, 8.45, 0.21], [6.94, 1.28, 8.11], [6.64, 3.42, 1.29], [6.7, 9.79, 5.84], [2.55, 5.25, 8.1], [5.21, 8.98, 3.26]], "In": [[2.15, 3.46, 1.96], [9.12, 3.67, 6.67], [4.76, 6.85, 9.9], [10.43, 3.44, 10.01], [1.27, 0.83, 0.13], [8.77, 9.06, 3.32], [1.32, 6.13, 0.46], [1.42, 1.11, 7.18], [1.46, 8.63, 9.03], [9.06, 1.23, 5.04], [6.9, 4.51, 8.59], [10.11, 8.93, 6.21], [1.24, 0.73, 3.83], [7.21, 6.64, 5.22], [1.69, 6.73, 3.57], [2.92, 8.99, 1.37], [4.21, 2.68, 9.52], [7.5, 6.46, 1.75], [4.25, 1.31, 5.95], [7.55, 8.05, 8.2], [4.56, 5.73, 2.8], [9.45, 4.12, 2.97]], "Mg": [[10.41, 5.96, 8.33], [6.43, 10.1, 0.01], [6.57, 3.95, 4.53], [2.83, 7.76, 6.48], [1.24, 3.89, 5.24], [10.31, 6.34, 5.5], [9.61, 0.38, 8.89]], "O": [[8.19, 9.75, 6.98], [3.9, 6.11, 6.92], [2.61, 2.46, 0.24], [8.36, 3.13, 4.67], [6.29, 8.13, 6.36], [2.65, 3.93, 6.83], [0.07, 4.88, 6.64], [10.3, 10.22, 4.47], [5.57, 6.49, 1.14], [8.57, 10.16, 1.57], [9.04, 7.68, 4.8], [8.14, 4.38, 1.19], [0.14, 2.17, 5.84], [5.12, 0.74, 9.76], [9.79, 1.83, 2.92], [1.23, 7.77, 1.87], [5.96, 2.74, 8.03], [0.2, 5.21, 3.96], [1.89, 2.67, 3.75], [9.01, 4.34, 8.8], [3.41, 1.24, 7.98], [5.3, 8.92, 9.38], [2.78, 5.4, 1.8], [9.36, 7.26, 7.36], [0.35, 10.0, 7.71], [2.48, 0.43, 5.47], [7.6, 10.52, 4.48], [1.66, 6.83, 7.88], [5.38, 5.63, 4.73], [1.8, 0.02, 1.99], [10.5, 7.19, 10.01], [3.87, 4.87, 9.25], [7.7, 0.48, 9.44], [2.69, 10.11, 10.12], [0.27, 4.28, 1.22], [10.6, 9.75, 10.32], [7.93, 8.54, 10.21], [1.18, 7.7, 5.35], [7.16, 1.76, 1.56], [9.82, 1.63, 0.24], [0.52, 1.73, 8.95], [4.88, 3.2, 5.43], [7.37, 4.91, 6.5], [5.91, 3.67, 10.44], [4.99, 9.69, 1.66], [1.19, 4.84, 9.33], [5.91, 0.35, 6.92], [8.45, 1.72, 7.22], [3.17, 9.23, 7.72], [6.56, 6.43, 9.02], [6.72, 8.06, 3.32], [7.82, 5.46, 3.56], [9.22, 7.6, 1.75], [2.86, 5.15, 4.44], [5.12, 9.96, 4.74], [2.84, 7.49, 10.41], [3.81, 7.85, 3.24], [5.61, 3.81, 2.64]]}}, "density": {"method": "The volume that VASP's r²SCAN+rVV10 gave after the learned potential's quench.", "known_error": "It was 4% from the measured density (root mean square) in 45 oxide glasses and dense films.", "g_per_cm3": 5.83}, "thermal_conductivity": {"method": "Calculated by the harmonic theory of Allen and Feldman, in r²SCAN+rVV10 without spin, by our plane-wave PAW DFT code. That relaxed the cell's atoms again at its volume, to 0.003 eV/Å, and found its force constants by perturbation theory, at 500 eV and Γ. They were interpolated to 4×4×4 wavevectors, with the long-ranged forces of the Born charges. A mode's diffusivity sums its couplings to the others by the heat flux, and we gave that sum's delta function a Gaussian's standard deviation of 1.1 meV, which is four spacings of the lower half of the modes. The modes have Bose–Einstein statistics, and the structure is frozen at every temperature. Anharmonicity, the long free paths of sound waves, any electrons' heat and a film's interfaces are left out.", "known_error": "It usually reads low, and it failed its check on films. For about 55 bulk oxide glasses at room temperature, it gave a median 0.8 of the measured value, and 0.65 to 1.1 for eight in ten. About a quarter of those were measured as diffusivities, which we multiplied by our own heat capacities. For 19 oxide and nitride films the median was 0.8 too, but that range was 0.5 to 1.6, and it predicted the changes between one laboratory's films no better than assuming none. In–Zn and In–Ga–Zn oxides read 0.45 to 0.75, and no oxide of Hf or Zr could be checked. Other temperatures are nearly unchecked, and the cold values can be much lower still, as Si₃N₄'s was at 100 K.", "at_300_k_w_per_m_k": 0.74, "along_x_y_and_z_at_300_k_w_per_m_k": [0.716, 0.73, 0.773], "by_temperature_w_per_m_k": {"100 K": 0.404, "150 K": 0.538, "200 K": 0.631, "250 K": 0.695, "300 K": 0.74, "400 K": 0.794, "500 K": 0.824, "600 K": 0.841}}, "dielectric_response": {"method": "Perturbation theory in r²SCAN+rVV10 by our DFT code, on a shifted 2×2×2 mesh, with the ions' part from the harmonic modes at Γ. One soft mode can dominate that part in a cell.", "known_error": "These weren't themselves checked against measurements. In 356 oxide cells both constants were a median 2% above those of a method in VASP, whose static constant erred by about 25% against measured oxides. That one was 1.6 to 1.8 times too high for five of nine films with much La or Zr, and only 0.4 to 0.6 of the four highest measured constants, those of Nb₂O₅, SrTa₂O₆, LaLuO₃ and a bismuth borate.", "electronic_dielectric_constant": 3.9, "static_dielectric_constant": 14.2, "mean_born_charges_e": {"Ge": 3.49, "In": 3.23, "Mg": 2.11, "O": -2.02}}, "run_times": ["r²SCAN+rVV10 relaxation, perturbation theory with a field and Allen–Feldman sums in our DFT code (96 atoms): 530 s on 16 vCPUs (AMD EPYC)."]}